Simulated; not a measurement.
{"property": "binding of a point defect to a dislocation", "host": "SiC", "host_structure": "4H", "dislocation": "basal 30° Shockley partial", "burgers_vector": "1/3⟨1-100⟩, 1.78 Å long", "line": "⟨11-20⟩", "glide_plane": "(0001)", "core": "Si core", "form": "glide set, with its core atoms paired along the line", "defect": "interstitial Li", "series": ["Interstitials at the basal 30° Shockley partial (Si core) in 4H-SiC, by defect", "Interstitial Li at the dislocations of 4H-SiC, by dislocation"], "definition": "The defect's energy in the perfect crystal less that at its best place found at the core, each over the same cell without it, so that a positive value means attraction. The defect is defined by the atoms added and removed, and may take any shape. The main value has the Fermi level at the middle of each method's own gap, and on each side the charge that HSE06 makes stable there, among those found. The cores' own bands keep their filling.", "cell": "A periodic cell of 896 atoms, 12.3 Å long along the line, has two straight dislocations of opposite sign, joined by a ribbon of single Shockley stacking fault. Each lies 17 Å from the nearest other, and the cell was strained to cancel its mean stress, except along the line. The two cores are chemically unlike. One dislocation takes the defect.", "method": "Plane-wave PAW DFT in our DFT code, at 0 K, with no vibrations or spin–orbit coupling. Every run has a cutoff of 330 eV (the middle of its fade, and below the program's default for many elements) and Gaussian smearing of 0.01 eV. r²SCAN relaxed the structures, at its own lattice. The values in HSE06 and a dielectric-dependent r²SCAN hybrid (15.1% exact exchange, which is 1/ε∞ in r²SCAN) are single points on those. Each supercell's energy follows our DFT code's search for lower electronic states, magnetic ones included. The reference is a perfect supercell of 896 atoms with the same length along the line. Forces are under 0.02 eV/Å, at the k-point (¼, ¼, ¼). Charged cells have Kumagai and Oba's correction, with r²SCAN's static permittivity (a mean of 10.0), and the two cells are aligned by the potential at the atoms farthest from the cores. A charge counts only where our own test finds its carriers bound to the defect, and not spread through the cell or along a core. A carrier that only a hybrid's own relaxation would trap is missed.", "search": "At the core the learned potential PET-MAD made 96 relaxations, from unlike hollows and other places and from random leaps. At each charge of the main search another learned potential relaxed 76 starts. In 160 more in all, the interstitial had changed places with a near atom. DFT relaxed 15 structures: the lowest of those, and at other charges its own lowest and some with a bond opened. The perfect crystal was searched likewise, with 6 in DFT.", "known_errors": "This kind of calculation missed its small check against measurements. In Si, r²SCAN binds neutral O 44% and neutral B 90% more strongly than measured, and neutral Au 53% more weakly, though measurements average over sites. A weaker check of sites, mostly against images of nitride alloys, passed with 9 of 10: in eight cases in GaN, AlN and diamond (four from one experiment) r²SCAN puts the solute on the observed side of the core, as its size alone would, and in GaN it picks the dislocation that gathers more Al, but not the one that gathers more Mg. Binding energies in other hosts, and the charge levels, are unchecked. In 15 repeats, a cell with 1.8 times the atoms changed r²SCAN's binding by 0.025 eV (3%) on average, and by up to 0.08 eV (20%) for a charged dopant in GaAs. In 5, a longer line changed it by 0.016 eV (1%) on average. In 29 random cases, two searches from different seeds, one twice as wide and neither with exchanges of atoms, gave main values within 0.05 eV in 25. For a vacancy and an interstitial in SiC they differed by 0.6 and 0.7 eV (19 and 66%). In 6 cases the energy at some charge differed by over 0.1 eV, so the other charges and the levels are less sure. On 67 bindings in 14 semiconductors, r²SCAN in VASP differed by 0.024 eV (2%) on average, and at most by 0.18 eV (43%), for Cu in InP. That leaves out five in which VASP ended in another spin state, and those in which it gave no value. In 58 tests of r²SCAN, PBEsol and RPBE on small cells, these settings gave forces within 0.5% of those at 600 eV with the default cores.", "charge": {"at_the_core": 1, "in_the_perfect_crystal": 1}, "binding_energy_eV": {"r²SCAN": 0.86, "HSE06": 0.84, "dielectric-dependent r²SCAN hybrid": 0.85}, "agreement": "All find attraction. They span 0.02 eV, or 2% of their mean size.", "by_charge": {"+3": {"r²SCAN at the core": "4 C + 4 Si at 1.97–2.45 Å, 0.0 μB, but not stable while the clean core is neutral, so the core itself may hold these carriers", "r²SCAN in the perfect crystal": "leaves holes in a band"}, "+2": {"r²SCAN at the core": "4 C + 4 Si at 2.04–2.49 Å, 1.0 μB, but not stable while the clean core is neutral, so the core itself may hold these carriers", "r²SCAN in the perfect crystal": "not calculated"}, "+1": {"r²SCAN at the core": "4 C + 4 Si at 2.04–2.46 Å, 0.0 μB", "r²SCAN in the perfect crystal": "4 C + 6 Si at 1.89–2.27 Å, 0.0 μB", "binding_eV": {"r²SCAN": 0.86, "HSE06": 0.84}}, "0": {"r²SCAN at the core": "leaves electrons in a band", "r²SCAN in the perfect crystal": "leaves electrons in a band"}, "−1": {"r²SCAN at the core": "leaves electrons in a band", "r²SCAN in the perfect crystal": "leaves electrons in a band"}}, "charge_levels": {"about": "Transitions between the charges that count, in eV above the perfect crystal's valence edge, so with no shallow, hydrogen-like ones. HSE06 has only the charges that r²SCAN makes stable in or near its gap, at the core or in the crystal. The core's are given only within the window in which the clean core stays neutral, as judged by the clean array's bands and by opening a bond to trap two carriers.", "r²SCAN": {"crystal's_gap": 2.61, "in_the_perfect_crystal": "none found", "window": [0.44, 2.44], "at_the_core": "none found", "binding_eV_with_the_Fermi_level_at_the_window's_ends": [0.86, 0.86]}, "HSE06": {"crystal's_gap": 3.14, "in_the_perfect_crystal": "none found", "window": [0.72, 2.96], "at_the_core": "none found", "binding_eV_with_the_Fermi_level_at_the_window's_ends": [0.84, 0.84]}}, "by_place": {"about": "r²SCAN's binding at each unlike place that it relaxed, with the charge +1 there and in the perfect crystal.", "columns": ["x from the core's middle (Å)", "y", "the clean site's volume (% over the crystal's)", "nearest atoms", "binding (eV)"], "rows": [[-0.1, -0.8, 5.3, "4 C + 4 Si at 2.04–2.46 Å", 0.86], [-0.7, 1.3, 1.7, "4 C + 5 Si at 1.95–2.38 Å", 0.35], [-2.2, -3.6, 4.1, "4 C + 6 Si at 1.94–2.40 Å", -0.07], [-0.4, -1.1, 4.9, "3 C + 3 Si at 1.85–2.25 Å", -0.58]]}, "structures_in_r²SCAN": {"about": "Of the main states. Atoms are given in Å from the guest, with z along the line, and at the core y normal to (0001). The crystal's nearest neighbours are 1.89 Å apart. An interstitial's clean site is the six nearest atoms of the clean cell. A Löwdin charge depends on its basis, and suits only a comparison of the two places.", "clean_core": {"period_ang": 6.16, "in_6.16_ang_of_line": {"rings_of_3_4_5_or_7_atoms": {"5": 3}, "atoms_without_their_four_usual_neighbours": {"Si bonded to 3 C and 1 Si": 2}}, "shortest_and_longest_bonds_ang": {"Si–C": [1.83, 1.99], "Si–Si": [2.36, 2.36]}, "least_and_greatest_bond_angle_deg": [91, 124]}, "at_the_core": {"ang_from_the_core's_middle": 0.8, "side": "away from the extra half-plane (stretched)", "clean_site's_Voronoi_volume_percent_over_the_crystal's": 5.3, "electron's_potential_energy_at_the_clean_site_over_the_far_atoms'_eV": -0.06, "nearest_atoms": "4 C + 4 Si at 2.04–2.46 Å", "host_atoms_that_moved_over_0.3_bonds": 0, "Lowdin_charge_e": 0.79, "moment_added_to_the_cell_muB": 0.0, "charge_correction_eV": 0.07, "atoms": ["Li 0.00 0.00 0.00", "C -1.42 0.41 -1.40", "C 1.67 0.40 1.15", "C -0.27 -2.05 0.50", "C -1.49 0.40 1.65", "Si 0.13 1.29 1.87", "Si -1.30 -1.52 -1.18", "Si 1.61 -1.53 0.87", "Si 0.15 1.26 -2.11", "Si -2.39 1.06 0.11", "C 1.77 0.37 -1.91", "Si -1.27 -1.48 1.98", "Si 2.64 1.03 -0.37", "Si 1.57 -1.50 -2.24", "C -0.27 -2.07 -2.59", "C 2.47 -2.14 -0.69", "C 0.12 3.07 1.41"]}, "in_the_perfect_crystal": {"nearest_atoms": "4 C + 6 Si at 1.89–2.27 Å", "host_atoms_that_moved_over_0.3_bonds": 0, "Lowdin_charge_e": 0.79, "moment_added_to_the_cell_muB": 0.0, "charge_correction_eV": 0.07, "atoms": ["Li 0.00 0.00 0.00", "C -0.89 0.63 1.54", "C 0.00 -1.89 0.00", "C -0.89 0.63 -1.54", "C 1.78 0.63 0.00", "Si 0.92 1.31 1.60", "Si 0.92 1.31 -1.60", "Si -0.92 -1.31 1.60", "Si -0.92 -1.31 -1.60", "Si -1.85 1.31 0.00", "Si 1.85 -1.31 0.00"]}}, "run_times": ["r²SCAN relaxation of the host alone in the dipole's cell, with a search for lower electronic states, in our DFT code (896 atoms): 552 s on 32 vCPUs (AMD EPYC).", "a search of a defect's sites and shapes, with the learned potential PET-MAD, 2 runs (896 atoms): 393 to 902 s each on 16 vCPUs (AMD EPYC).", "r²SCAN relaxation of the defect in the dipole's cell, with a search for lower electronic states, in our DFT code, 15 runs (897 atoms): 33 to 86 s each on one H100.", "relaxations with a learned potential, and not DFT, 13 runs (897 atoms): 10 to 40 s each on one shared H100.", "r²SCAN relaxation of the host after the guest has left, in the dipole's cell, with a search for lower electronic states, in our DFT code (896 atoms): 33 s on one H100.", "HSE06 single point of the defect in the dipole's cell, with a search for lower electronic states, in our DFT code, 3 runs (897 atoms): 62 to 64 s each on one H100.", "HSE06 single point of the host alone in the dipole's cell, with a search for lower electronic states, in our DFT code (896 atoms): 57 s on one H200.", "r²SCAN relaxation of carriers that the clean core traps, in the dipole's cell, with a search for lower electronic states, in our DFT code, 2 runs (896 atoms): 548 to 551 s each on 32 vCPUs (AMD EPYC).", "HSE06 single point of carriers that the clean core traps, in the dipole's cell, with a search for lower electronic states, in our DFT code (896 atoms): 56 s on one H200.", "dielectric-dependent r²SCAN hybrid single point of the defect in the dipole's cell, with a search for lower electronic states, in our DFT code (897 atoms): 86 s on one H100.", "dielectric-dependent r²SCAN hybrid single point of the host alone in the dipole's cell, with a search for lower electronic states, in our DFT code (896 atoms): 78 s on one H200.", "r²SCAN relaxation of the host alone in the perfect supercell, with a search for lower electronic states, in our DFT code (896 atoms): 455 s on 32 vCPUs (AMD EPYC).", "r²SCAN relaxation of the defect in the perfect supercell, with a search for lower electronic states, in our DFT code, 6 runs (897 atoms): 31 to 66 s each on one H100.", "HSE06 single point of the defect in the perfect supercell, with a search for lower electronic states, in our DFT code (897 atoms): 63 s on one H100.", "HSE06 single point of the host alone in the perfect supercell, with a search for lower electronic states, in our DFT code (896 atoms): 61 s on one H200.", "dielectric-dependent r²SCAN hybrid single point of the defect in the perfect supercell, with a search for lower electronic states, in our DFT code (897 atoms): 86 s on one H100.", "dielectric-dependent r²SCAN hybrid single point of the host alone in the perfect supercell, with a search for lower electronic states, in our DFT code (896 atoms): 88 s on one H100."]}